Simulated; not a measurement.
{"formula": "Sc6CoSb2", "space_group": "P-62m", "property": "surface energy and work function", "of": {"face": "(0 0 0 1)", "terminations": ["Sc3Sb2, with Sc3Co at 1.94 Å beneath it as cut", "Sc3Co, with Sc3Sb2 at 1.94 Å beneath it as cut"]}, "method": {"name": "r²SCAN on a slab", "program": "dft", "known_error": "In our r²SCAN tests on four faces of Fe and Ni, work functions were 0.25 to 1.0 eV too low, and Fe's mean surface energy matched measurement; other magnets' are untested."}, "notes": ["Those differ slightly, which adds to the error of any difference between the runs, and can by itself fail a check.", "The slab was started in the crystal's magnetic order, and no other was tried at the face.", "The surface stress is rough: in our test on one face of a metal, it went from 0.8 to 1.9 N/m with the mesh and the thickness.", "The moments are sizes, for each element's outermost atoms, however deep those lie. Each is within a sphere whose radius is about 0.4 of its atom's shortest bond, so a change in that bond at the face changes the value by that alone.", "The cut breaks 17.7 Sc–Sc (3.27 to 3.44 Å), 11.8 Sc–Sb (3.05 Å) and 5.9 Sc–Co (2.65 Å) bonds per nm², for the two new faces together.", "The slab's two sides differ, so its energy and stress are their means, and any pair of numbers is in the order of the terminations.", "The slab is bare and stoichiometric. A learned potential (PET-OMat) chose its cut and starting positions, from which r²SCAN relaxed it, with its middle held. A reconstruction may have been missed, and no other thickness was tried.", "The values leave out spin–orbit coupling.", "The remaining notes are on the crystal's structure and ground state.", "r²SCAN puts the magnetic metals Cr, Fe and Co too low in energy beside many of their compounds, so one that has been made can seem unstable, most of all where that element is among its competing phases.", "r²SCAN can give a metal moments that are too large, or that the real one lacks, and can choose the wrong order."], "structure": {"cell": {"a": 7.665, "c": 3.878}, "sites": [["Sc", "3f", 0.3935, 0, 0], ["Sc", "3g", 0.765, 0, 0.5], ["Co", "1a", 0, 0, 0], ["Sb", "2d", "1/3", "2/3", 0.5]], "relaxed_in": "r²SCAN", "starting_structure": "a calculated one, made by putting other elements into a structure from the Materials Project or the Crystallography Open Database and relaxing it with the learned potential PET-OMat", "slab": {"atoms": 27, "thickness_A": 11.6, "surface_cell": {"a": 7.66, "b": 7.66, "gamma": 120.0}}}, "values": {"mean_surface_energy_J_per_m2": 1.27, "work_function_eV": [3.73, 2.99], "mean_tensile_surface_stress_averaged_over_directions_N_per_m": 0.5, "outer_atoms_move_out_from_slab_middle_A": [{"Sc": -0.11, "Sb": 0.04}, {"Sc": -0.06, "Co": -0.56}], "moment_within_spheres_of_topmost_atoms_μB": [{"Co": 1.15}, {"Co": 0.56}], "their_moment_within_spheres_in_the_crystal_μB": [{"Co": 1.08}, {"Co": 1.08}]}, "ground_state": {"method": "r²SCAN", "program": "dft", "energy_above_hull_meV_per_atom": 11, "magnetic_order": "ferromagnetic"}, "run_times": {"this_property": ["The learned potential PET-OMat, first guess at the structure, which DFT may not use (9 atoms): 10 s on 4 vCPUs (AMD EPYC).", "The learned potential PET-OMat, screening and relaxations of candidate slabs, 3 runs (at most 96 atoms): from 33 s (1 face) to 2.6 min (10 faces) on 16 vCPUs (AMD EPYC), summing to 4.0 min.", "r²SCAN relaxation in a fixed cell, 2 runs (spin-polarised, cell with vacuum, 5 steps): 2.4 min (18 atoms, 50 k-points) and 2.6 min (27 atoms, 30 k-points) on 16 vCPUs (AMD EPYC).", "r²SCAN relaxation in a fixed cell (18 atoms, 50 k-points, spin-polarised, cell with vacuum, 5 steps): 3.0 min on 4 vCPUs (AMD EPYC 9R45).", "r²SCAN single point (18 atoms, 112 k-points, spin-polarised, cell with vacuum): 2.2 min on 16 vCPUs (AMD EPYC).", "r²SCAN single point (27 atoms, 70 k-points, spin-polarised, cell with vacuum): 10 s on one H100 GPU.", "r²SCAN single point, 2 runs (9 atoms, spin-polarised): 15 min (1,190 k-points) and 16 min (1,120 k-points) on 4 vCPUs (Intel Xeon 6975P-C).", "r²SCAN relaxation in a fixed cell (27 atoms, 25 k-points, spin-polarised, cell with vacuum, 5 steps): 46 s on 16 vCPUs (AMD EPYC).", "r²SCAN single point, 2 runs (spin-polarised): 52 s (9 atoms, 1,088 k-points) and 2.0 min (27 atoms, 64 k-points, cell with vacuum) on 16 vCPUs (Intel Xeon).", "Together these used 6.2 vCPU-hours and 10 s of an H100.", "These runs were for 3 cuts of its faces together."]}}